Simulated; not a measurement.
{"formula": "SrAl2Te4", "space_group": "I422", "property": "Raman spectrum", "method": {"name": "harmonic modes at Γ, from force constants by displacements in r²SCAN+rVV10, and Born charges and Raman tensors by perturbation theory in r²SCAN, with Placzek's formula for a powder's areas at 532 nm and 300 K, off resonance", "program": "The DFT code, with our own scripts for the modes, their symmetries and their areas", "known_error": "In our tests on 40 insulators, half of 110 measured Raman lines were met within 1.4%, and nine in ten within 7%; the line of largest area was the one that is measured strongest in 8 of 10 crystals (whose spectra we took from memory), and no efficiency was set against a measured one."}, "notes": ["Strongest means of largest area. Widths aren't calculated, and a narrow line may stand taller.", "Only a few kinds of bond are examined in naming a mode's motion, so it may also stretch others.", "Polar modes are given at their transverse frequencies, with only the Raman area that is scattered within about 15 cm⁻¹ of those. Their longitudinal and oblique waves scatter at other frequencies, and are left out of the lines, the total and the shares.", "Stability away from Γ wasn't calculated.", "The values leave out spin–orbit coupling.", "The remaining notes are on the crystal's structure and ground state.", "The gap in r²SCAN+rVV10 is typically 20 to 30% too narrow, by our tests.", "With spin–orbit coupling a gap in r²SCAN+rVV10 is usually too narrow, so it needn't be nearer the real one than the gap without."], "caution": "Some of these results are doubtful; see the notes after them.", "values": {"lines_allowed_by_symmetry": 10, "strongest_line_cm-1": 149, "strongest_line_percent_of_area": 54, "strongest_line_efficiency_1e-9_per_cm_per_sr": 4900, "total_efficiency_1e-9_per_cm_per_sr": 9100, "lines": [{"frequency_cm-1": 75, "symmetry": "B1", "area_percent_of_strongest": "<1", "kinetic_energy_and_motion": "Te 100%"}, {"frequency_cm-1": 76, "symmetry": "E", "area_percent_of_strongest": 7, "kinetic_energy_and_motion": "Te 69%, Sr 24%"}, {"frequency_cm-1": 81, "symmetry": "E", "area_percent_of_strongest": 36, "kinetic_energy_and_motion": "Te 69%, Sr 22%"}, {"frequency_cm-1": 112, "symmetry": "E", "area_percent_of_strongest": 8, "kinetic_energy_and_motion": "Te 57%, Sr 41%"}, {"frequency_cm-1": 116, "symmetry": "B2", "area_percent_of_strongest": 10, "kinetic_energy_and_motion": "Te 91%"}, {"frequency_cm-1": 124, "symmetry": "B1", "area_percent_of_strongest": "<1", "kinetic_energy_and_motion": "Te 100%"}, {"frequency_cm-1": 149, "symmetry": "A1", "area_percent_of_strongest": 100, "kinetic_energy_and_motion": "Te 100%"}, {"frequency_cm-1": 264, "symmetry": "E", "area_percent_of_strongest": 18, "kinetic_energy_and_motion": "Al 87%; stretches Al–Te"}, {"frequency_cm-1": 313, "symmetry": "E", "area_percent_of_strongest": "<1", "kinetic_energy_and_motion": "Al 86%; stretches Al–Te"}, {"frequency_cm-1": 353, "symmetry": "B2", "area_percent_of_strongest": 7, "kinetic_energy_and_motion": "Al 91%; stretches Al–Te"}], "optical_modes_by_where_symmetry_allows_them": {"Raman": "A1 + 2B1 + 2B2", "infrared": "3A2", "Raman and infrared": "5E"}, "mean_electronic_permittivity": 6.6}, "structure": {"cell": {"a": 8.312, "c": 6.688}, "sites": [["Sr", "2a", 0, 0, 0], ["Al", "4c", 0, 0.5, 0], ["Te", "8j", 0.1727, 0.6727, 0.25]], "relaxed_in": "r²SCAN+rVV10", "starting_structure": "a calculated one from the Materials Project"}, "ground_state": {"method": "r²SCAN+rVV10", "program": "dft", "energy_above_hull_meV_per_atom": 13, "magnetic_order": "none"}, "notes_on_the_results": {"notes": ["In the vibration at 149 cm⁻¹, with the largest move of an atom taken as 0.1 Å, the first-order changes of length include +0.08 Å for Al–Te (2.63 Å long) and −0.03 Å for Sr–Te (3.50 Å long).", "With a least direct gap of only 1.95 eV in r²SCAN+rVV10, the Raman strengths are rough, and in our test a gap of 1.2 eV gave ZnO the wrong strongest line. They grow fast as a gap narrows, so any error in the gap shows in them, and a laser of 2.33 eV that is near the real gap, or above it, gives other strengths, by resonance.", "The remaining notes are on the crystal's structure and ground state.", "The crystal lies 13 meV per atom above another structure of this formula, one built by analogy with a form of BaAl₂Te₄, in space group P4/nbm."]}, "run_times": {"this_property": ["r²SCAN+rVV10 finite-difference Γ-point phonons with their ground state (7 atoms, 4×4×4 k-mesh): 31 s on 16 vCPUs (Intel Xeon).", "r²SCAN DFPT permittivity and Born charges with their ground state (7 atoms, 4×4×4 k-mesh, further k-points of its own for the field's response): 40 s on 4 vCPUs (Intel Xeon).", "r²SCAN DFPT Raman tensors and χ⁽²⁾ with their ground state (7 atoms, 4×4×4 k-mesh, 6×6×6 k-mesh for the density and further k-points of its own for the field's response): 93 s on 16 vCPUs (Intel Xeon).", "Together these used 36 vCPU-minutes."]}}